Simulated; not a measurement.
{"formula": "Zr4Ni2S", "space_group": "C2/m", "property": "optical response and colour of a metal", "method": {"name": "r²SCAN", "program": "dft", "known_error": "In our tests on 21 metals, its reflectance near 633 nm missed the measured one by 4 percentage points in the median, but by 19 to 28 in copper, TiN and AuAl₂, and in an earlier test by 38 in VN."}, "notes": ["The spectrum is that of independent particles, without local fields or spin–orbit coupling. The free electrons' damping isn't calculated, but taken as 0.1 eV. The transitions between bands are smeared by 0.1 eV, and their lifetimes, which would smooth peaks and dips, are left out.", "A reflectance is a flat surface's at normal incidence, and the colour is that of its mirror reflection in daylight. They and ε are means over polarisations. The film is free-standing and has that mean ε, and the sunlight is AM1.5G. The sphere is far smaller than the wavelength, and a value for a range is a mean over photon energy.", "The lowest plasmon is taken as the first energy at which ε₁ rises through zero with an ε₂ under 2, or under 5 if that zero is sharp. The strongest peak of energy loss can lie far higher. Over 8 eV ε₁ often grazes zero, so the plasmon can be many eV wide, and another zero could have counted. Its energy hasn't been tested against measurement."], "structure": {"cell": {"a": 11.465, "b": 3.48, "c": 7.89, "beta": 125.41}, "sites": [["Zr", "4i", 0.0885, 0, 0.3828], ["Zr", "4i", 0.3129, 0, 0.9017], ["Ni", "4i", 0.3833, 0, 0.3313], ["S", "2a", 0, 0, 0]], "relaxed_in": "r²SCAN", "starting_structure": "a calculated one from the Alexandria database"}, "values": {"unscreened_plasma_energy_of_free_electrons_eV": 3.31, "least_unscreened_plasma_energy_over_polarisations_eV": 2.45, "polarisation_of_plasmon_and_onset": "in the direction in which the crystal conducts best", "lowest_plasmon_eV": 17.16, "interband_onset_eV": null, "reflectance_percent": {"450 nm": 46, "550 nm": 51, "633 nm": 55, "650 nm": 56}, "permittivity_at_633_nm": {"ε1": -1.9, "ε2": 19}, "interband_ε2": {"0.5 eV": 46, "0.75 eV": 42, "1 eV": 41, "1.25 eV": 35, "1.5 eV": 26, "2 eV": 18, "3 eV": 14, "5 eV": 8.8}, "plasmonic_quality_−ε1/ε2_at_633_nm": 0.1, "colour_CIELAB": {"L*": 77, "a*": 1, "b*": 5, "C*": 5}, "sunlight_absorbed_by_an_opaque_piece_percent": 44, "daylight_through_a_10_nm_film_percent": 26, "width_of_hyperbolic_range_eV": 0.0, "absorption_of_a_small_sphere_in_water_um2_per_um3": {"400 to 700 nm": 16, "700 to 1350 nm": 4.8}, "mean_interband_ε2_from_800_to_2500_nm": 38}, "ground_state": {"method": "r²SCAN", "program": "dft", "energy_above_hull_meV_per_atom": 45, "magnetic_order": "none"}, "notes_on_the_results": {"notes": ["The free electrons' plasma energy is 3.31 eV (4.1 along b, 3.1 at 4° from c and 2.5 nearly perpendicular to the bc plane). The plasmon is given for light polarised in the direction in which the crystal conducts best. That polarisation's ε₁ first rises through zero at 0.67 eV, but with an ε₂ of 47 that is too damped to count as a plasmon. The lowest zero that is sharp, or has little loss, is the plasmon at 17.16 eV.", "For light polarised in the direction in which the crystal conducts best, the ε₂ of the transitions between bands is already over 1 at 0.3 eV, the lowest energy that is looked at, so no onset is given. A clear window, in which it stays under 1 just above the plasmon, is looked for only where the plasmon lies under 5 eV.", "At 633 nm, by axis, ε is −5.6 + 21i along b, −2.2 + 18i perpendicular to the ab plane and 2.2 + 18i along a. Depending on the polarisation, the reflectance runs from 51 to 60%, a contrast of 9 points.", "The absorption of a small sphere of it in water has no strong, clear peak between 0.5 and 5 eV, but rises to 58 μm² per μm³ by 5 eV. The sphere's plasmon needs ε₁ near −3.5 and a small ε₂.", "From 2.71 eV to 4.30 eV, ε₁ is negative for one polarisation and positive for another, and that is the widest of several such stretches. But to count as hyperbolic it has to be larger in size than ε₂ in both, and no such range is 0.05 eV wide. Within that stretch it comes nearest at 3.69 eV, where ε is −1.7 + 14i along b and 1.4 + 11i at 56° from c."]}, "run_times": {"this_property": ["r²SCAN single point with independent-particle optics (7 atoms, 540 k-points, 115 bands, k·p interpolation between the k-points): 2.5 min on 4 vCPUs (AMD EPYC)."]}}